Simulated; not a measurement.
{"formula": "ZrAl3", "space_group": "I4/mmm", "property": "relaxed structure and ground state", "method": {"name": "r²SCAN0", "program": "dft", "in_general": "The crystal is relaxed with density functional theory in a plane-wave PAW code, using r²SCAN0, a hybrid of r²SCAN with a quarter of exact exchange, with spin. DFT starts from a learned potential's guess (PET-MAD or PET-OMat) where that lies near the starting structure, and from the starting structure too where the guess goes far. A few collinear magnetic orders are tried wherever a moment survives, and the relaxation keeps the starting symmetry unless such an order lowers it. All this is at 0 K, for perfectly ordered crystals, without zero-point energy, spin–orbit coupling, a Hubbard U or long-range dispersion forces. Here r²SCAN relaxes each crystal first and searches its magnetic orders. r²SCAN0 then relaxes it again on a coarser k-mesh, and its energy is corrected to the usual mesh by the change that r²SCAN shows between the two. In HSE06, where we tested it, that leaves an error of about 2 meV per atom in an insulator, and up to 20 in a metal. Where both functionals give a crystal no moments and a gap of over 0.15 eV, and r²SCAN shows that the coarser mesh displaces its structure, that is corrected in the same way."}, "notes": ["r²SCAN0 began from r²SCAN's result, and ran on a coarser k-mesh. Its energy is corrected to the usual mesh by the change that r²SCAN shows between the two, which in a metal leaves it uncertain by 5 to 20 meV per atom."], "structure": {"cell": {"a": 3.988, "c": 17.19}, "sites": [["Zr", "4e", 0, 0, 0.1184], ["Al", "4c", 0, 0.5, 0], ["Al", "4d", 0, 0.5, 0.25], ["Al", "4e", 0, 0, 0.3745]], "relaxed_in": "r²SCAN0", "starting_structure": "a measured one from the Crystallography Open Database", "before_relaxation": {"space_group": "I4/mmm", "cell": {"a": 3.999, "c": 17.283}, "sites": [["Zr", "4e", 0, 0, 0.1189], ["Al", "4c", 0, 0.5, 0], ["Al", "4d", 0, 0.5, 0.25], ["Al", "4e", 0, 0, 0.375]]}}, "values": {"volume_Å3_per_atom": 17.09, "density_g_per_cm3": 4.18, "formation_energy_eV_per_atom": -0.595, "band_gap_eV": 0.0, "magnetic_order": "none"}, "measured": ["Measured at an unlisted temperature: a = 3.999 Å and c = 17.283 Å (Ma et al., Acta Crystallographica B, 1992; COD 2100751). The relaxed volume is 1.1% smaller. In the measured cell, the relaxed fractional coordinates put every atom within 0.01 Å of its measured place."], "notes_on_the_results": {"notes": ["Relaxed ZrAl₃: space group I4/mmm, 8 atoms in the primitive cell, 17.09 Å³ per atom, 4.18 g/cm³", "Neighbours: Zr has 12 Al (4 at 2.82, 4 at 2.85 and 4 at 3.02 Å) [cuboctahedron]. Al1 has 8 Al (4 at 2.82 and 4 at 2.94 Å) and 4 Zr at 2.85 Å [cuboctahedron]. Al2 has 8 Al (4 at 2.82 and 4 at 2.93 Å) and 4 Zr at 3.02 Å [cuboctahedron]. Al3 has 4 Zr at 2.82 Å and 8 Al (4 at 2.93 and 4 at 2.94 Å) [cuboctahedron]. The shortest Zr–Zr distance is 3.99 Å.", "Formation energy: −0.595 eV per atom, from ω-Zr (space group P6/mmm; r²SCAN0 puts this form 18 meV per atom lower than hcp Zr) and fcc Al (space group Fm-3m).", "Magnetism: no moments.", "r²SCAN had relaxed the crystal to 17.23 Å³ per atom.", "Band gap (r²SCAN0): none, so it is a metal."]}, "run_times": {"this_calculation": ["r²SCAN single point, 6 runs (8 atoms): from 3 s (64 k-points, spin-polarised) to 8 s (576 k-points) on 4 vCPUs, summing to 29 s.", "r²SCAN relaxation (8 atoms, 243 k-points, 5 steps): 6 s on 4 vCPUs (Intel Xeon 6975P-C).", "r²SCAN0 relaxation (8 atoms, 72 k-points, 6 steps): 75 s on 16 vCPUs (Intel Xeon).", "Together these used 22 vCPU-minutes."]}}